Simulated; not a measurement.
{"formula": "FeSeS", "space_group": "Pmn2_1", "property": "effective masses", "method": {"name": "r²SCAN without spin–orbit coupling or phonons, as the bare bands' conductivity masses, averaged over each edge's carriers at 300 K", "program": "The DFT code and BoltzTraP2 26.3.1", "known_error": "We have no test on the edges of a gap that may lie between d levels, whose masses depend strongly on the functional."}, "notes": ["A carrier's mass is the harmonic mean over directions.", "The distance to the next band is the least at one k-point, among the states within 0.1 eV of the edge.", "Coordinates of k are in the reciprocal axes of the conventional cell."], "caution": "Some of these results are doubtful; see the notes after them.", "structure": {"cell": {"a": 3.482, "b": 5.588, "c": 4.611}, "sites": [["Fe", "2a", 0, 0.2378, 0], ["Se", "2a", 0, 0.6264, 0.201], ["S", "2a", 0, 0.8806, 0.785]], "relaxed_in": "r²SCAN", "starting_structure": "a calculated one from the Open Quantum Materials Database"}, "values": {"electron_mass_mₑ": 1.6, "electron_masses_by_direction_mₑ": {"along c": 1.4, "along a": 1.7, "along b": 1.7}, "electron_density_of_states_mass_mₑ": 3.7, "effective_density_of_conduction_states_at_300_K_per_cm3": 1.8e+20, "conduction_bottom_at": "near k = (0.48, 0.5, 0)", "distance_to_the_next_conduction_band_eV": 0.0, "hole_mass_mₑ": 0.98, "hole_masses_by_direction_mₑ": {"along c": 0.58, "along a": 1.4, "along b": 1.5}, "hole_density_of_states_mass_mₑ": 1.6, "effective_density_of_valence_states_at_300_K_per_cm3": 5e+19, "valence_top_at": "near k = (0, 0, 0.38)", "distance_to_the_next_valence_band_eV": 0.15}, "ground_state": {"method": "r²SCAN", "program": "dft", "energy_above_hull_meV_per_atom": 32, "magnetic_order": "none"}, "notes_on_the_results": {"notes": ["HSE06 puts the conduction bottom at zone-boundary point k = (0, 0.5, 0), so the electrons' masses may differ from these.", "The gap of these bands, 1.01 eV, is well under HSE06's with spin–orbit coupling, 1.75, but HSE06 can overstate the gaps of such compounds, so either may be the nearer.", "The remaining notes are on the crystal's structure and ground state.", "Another structure of this formula, one from Alexandria in space group P2_1/c, lies 5 meV per atom below the crystal.", "At its size, the gap in r²SCAN is typically 20 to 40% too narrow, by our tests, and can be under half the real one."]}, "run_times": {"this_property": ["r²SCAN single point with band energies, 6 runs (6 atoms, 96 k-points): from 7 s (bands at 1 k-point) to 26 s (bands at 320 k-points) on 4 vCPUs (AMD EPYC), summing to 1.9 min.", "BoltzTraP2, band interpolation and Boltzmann transport (6 atoms, 4 bands, 605 irreducible k-points): 12 s on 4 vCPUs (AMD EPYC).", "Together these used 8.3 vCPU-minutes."]}}